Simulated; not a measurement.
{"formula": "NdNi2B2C", "space_group": "I4/mmm", "property": "plasma frequency and Fermi velocity", "method": {"name": "r²SCAN", "program": "Our DFT code and BoltzTraP2 26.3.1", "known_error": "In our tests on 28 metals, its plasma frequencies missed the measured ones by 13% in the median and were mostly too high, most of all in the magnets Fe and FeSn, at 1.7 and 2.6 times the measured."}, "notes": ["BoltzTraP2 interpolated the bands from 5061 irreducible k-points. The sums over the Fermi surface are at 300 K, without spin–orbit coupling. The plasma frequency is Drude's, unscreened. All electrons are taken to have one mean free path λ, which isn't calculated. Correlations that make electrons heavier are left out.", "The remaining notes are on the crystal's structure and ground state.", "Nd is calculated as trivalent, with its 4f electrons held in the core, so their moment and levels are left out. Its PAW file is pslibrary's, regenerated with an added f projector that was set by agreement with VASP."], "structure": {"cell": {"a": 3.678, "c": 9.995}, "sites": [["Nd", "2a", 0, 0, 0], ["Ni", "4d", 0, 0.5, 0.25], ["B", "4e", 0, 0, 0.3504], ["C", "2b", 0, 0, 0.5]], "relaxed_in": "r²SCAN", "starting_structure": "a calculated one from the Materials Project"}, "values": {"plasma_frequency_eV": 4.58, "rms_fermi_velocity_1e5_m_per_s": 5.06, "resistivity_times_mean_free_path_1e-16_ohm_m2": 12.3, "lowest_plasma_frequency_eV": 3.71, "highest_plasma_frequency_eV": 4.96, "resistivity_times_mean_free_path_along_best_axis_1e-16_ohm_m2": 10.3, "resistivity_times_mean_free_path_along_worst_axis_1e-16_ohm_m2": 19.9}, "ground_state": {"method": "r²SCAN", "program": "our DFT code", "energy_above_hull_meV_per_atom": 0, "magnetic_order_without_4f_moments": "none"}, "notes_on_the_results": {"notes": ["The plasma frequency is 4.96 eV in the ab plane and 3.71 along c, with a root mean square of 4.58. On their own k-mesh, these sums have 0.35 states per eV and atom at the Fermi level.", "The resistivity times λ is 10.3 × 10⁻¹⁶ Ω m² in the ab plane and 19.9 along c, with a harmonic mean of 12.3."]}, "run_times": {"this_property": ["Our DFT code, r²SCAN single point with band energies, 6 runs (6 atoms, 800 k-points): from 8 s to 13 s (both of those: bands at 320 k-points) on 4 vCPUs, summing to 66 s.", "Our DFT code, r²SCAN single point with band energies, 5 runs (6 atoms, 800 k-points): from 8 s (bands at 712 k-points) to 10 s (bands at 1,687 k-points) on 16 vCPUs (AMD EPYC), summing to 45 s.", "BoltzTraP2, band interpolation and Boltzmann transport, 4 runs (6 atoms, 3 bands): from 5 s (108 irreducible k-points) to 24 s (1,724 irreducible k-points) on 4 vCPUs (AMD EPYC), summing to 45 s.", "BoltzTraP2, band interpolation and Boltzmann transport (6 atoms, 3 bands, 5,061 irreducible k-points): 1.9 min on 32 vCPUs (AMD EPYC).", "Together these used 81 vCPU-minutes."]}}